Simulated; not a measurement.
{"formula": "Ca5In4Al", "space_group": "P4/mmm", "property": "optical response and colour of a metal", "method": {"name": "r²SCAN", "program": "dft", "known_error": "In our tests on 21 metals, its reflectance near 633 nm missed the measured one by 4 percentage points in the median, but by 19 to 28 in copper, TiN and AuAl₂, and in an earlier test by 38 in VN."}, "notes": ["The spectrum is that of independent particles, without local fields or spin–orbit coupling. The free electrons' damping isn't calculated, but taken as 0.1 eV. The transitions between bands are smeared by 0.1 eV, and their lifetimes, which would smooth peaks and dips, are left out.", "A reflectance is a flat surface's at normal incidence, and the colour is that of its mirror reflection in daylight. They and ε are means over polarisations. The film is free-standing and has that mean ε, and the sunlight is AM1.5G. The sphere is far smaller than the wavelength, and a value for a range is a mean over photon energy. The dip is the lowest clear local minimum from 390 to 750 nm, and its place is only rough.", "The lowest plasmon is taken as the first energy at which ε₁ rises through zero with an ε₂ under 2, or under 5 if that zero is sharp. The strongest peak of energy loss can lie far higher. Over 8 eV ε₁ often grazes zero, so the plasmon can be many eV wide, and another zero could have counted. Its energy hasn't been tested against measurement."], "values": {"unscreened_plasma_energy_of_free_electrons_eV": 5.98, "least_unscreened_plasma_energy_over_polarisations_eV": 5.8, "polarisation_of_plasmon_and_onset": "none, as they are those of the mean ε", "lowest_plasmon_eV": 10.76, "interband_onset_eV": null, "reflectance_percent": {"450 nm": 60, "550 nm": 55, "633 nm": 67, "650 nm": 66}, "permittivity_at_633_nm": {"ε1": -10, "ε2": 13}, "dip_in_reflectance": {"wavelength_nm": 520, "reflectance_percent": 50}, "interband_ε2": {"0.5 eV": 6.3, "0.75 eV": 7.9, "1 eV": 12, "1.25 eV": 15, "1.5 eV": 20, "2 eV": 12, "3 eV": 8.2, "5 eV": 5.2}, "plasmonic_quality_−ε1/ε2_at_633_nm": 0.8, "colour_CIELAB": {"L*": 80, "a*": 10, "b*": -1, "C*": 10}, "sunlight_absorbed_by_an_opaque_piece_percent": 33, "daylight_through_a_10_nm_film_percent": 36, "width_of_hyperbolic_range_eV": 0.0, "absorption_of_a_small_sphere_in_water_um2_per_um3": {"400 to 700 nm": 22, "700 to 1350 nm": 6.4}, "mean_interband_ε2_from_800_to_2500_nm": 12}, "structure": {"cell": {"a": 3.807, "c": 19.157}, "sites": [["Ca", "1a", 0, 0, 0], ["Ca", "2g", 0, 0, 0.2032], ["Ca", "2g", 0, 0, 0.4051], ["In", "2h", 0.5, 0.5, 0.101], ["In", "2h", 0.5, 0.5, 0.3055], ["Al", "1d", 0.5, 0.5, 0.5]], "relaxed_in": "r²SCAN", "starting_structure": "a calculated one from the Alexandria database"}, "ground_state": {"method": "r²SCAN", "program": "dft", "energy_above_hull_meV_per_atom": 32, "magnetic_order": "none"}, "notes_on_the_results": {"notes": ["The free electrons' plasma energy is 5.98 eV (6.1 across c and 5.8 along c). With the transitions between bands, the lowest plasmon lies at 10.76 eV, where the mean ε₁ rises through zero and ε₂, with the free electrons' part, is 0.39.", "Up to 8 eV, the mean ε₂ of the transitions between bands has local peaks of 20 at 1.5 eV, 13 at 2.6 eV, 5.2 at 5.0 eV and 2.4 at 7.4 eV. It is already over 1 at 0.3 eV, the lowest energy that is looked at, so no onset is given. A clear window, in which it stays under 1 just above the plasmon, is looked for only where the plasmon lies under 5 eV.", "Between 0.5 and 5 eV, a small sphere of it in water absorbs with its most prominent peak at 2.28 eV, where its cross-section for each volume is 26 μm² per μm³ and ε is −4.3 + 9.4i. By 5 eV that cross-section has risen further, to 98. The sphere's plasmon needs ε₁ near −3.5 and a small ε₂."]}, "run_times": {"this_property": ["r²SCAN single point with independent-particle optics (10 atoms, 256 k-points, 128-point k-mesh for the optics, 158 bands, k·p interpolation between the k-points): 96 s on 4 vCPUs (AMD EPYC)."]}}